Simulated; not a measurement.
{"material": "amorphous SiO₂/largely crystalline HfO₂ with an oxide layer of 75% Ge and 25% Pr", "family": "dipole layers between amorphous silica and largely crystalline hafnia", "design": {"dopant": "Ge", "codopant": "Pr", "share": 25}, "added_cations_1e14_per_cm2": {"Ge": 5.44, "Pr": 1.81}, "method": "Learned potentials made this structure. NEP89 quenched the two films, and PET-MAD relaxed them, and then, with every mass set to 25 u, melted the middle of the stack at 5000 K, held it at 3200 K for 4.5 ps, cooled it to 1400 K in 9 ps and then to 100 K, and relaxed it. r²SCAN in our DFT code at 500 eV (PAW, Γ point, dipole correction) then relaxed it for up to 12 steps, towards 0.12 eV/Å. Atoms tagged 0 stayed where the potentials put them, and those tagged 2 moved as one body. The undoped stacks' and crystalline oxides' values were calculated beforehand in our DFT code, with the same PAW files. A threshold shift is the vacuum step of a blank, which is the same stack with a layer of HfO₂, less this stack's. The learned potential is poor for open 4f shells, so it melted La in place of Pr, and only the DFT relaxation tells the two apart. There Pr is trivalent, with its 4f electrons held in the core, so their levels are left out of the gap.", "check_against_measurements": "This method missed its check: for six elements, differences between mean shifts were 0.32 V off, where 0.25 was allowed and predicting no change gives 0.44. That supports a large change's direction, and not its size. The other quantities are unchecked. No measured shift was compared for Ge. No measured shift was compared for Pr.", "limits": "There is no silicon channel, gate metal or fixed charge, and the layer was put at the interface by hand. The potentials have no explicit long-range electrostatics. PET-MAD's energies favour large dipoles more than r²SCAN's do, so it probably exaggerates differences between layers. The slab's free faces can set its gap. The melt's height is fixed by an assumed volume for each oxide, which the added thickness mostly repeats.", "note": "This is one small glass. Its step scatters from glass to glass by 0.6 to 1.2 V, depending on the layer, so only the mean of many is a prediction. A state's shares are as our DFT code divides it among the atoms, and another division would give other shares.", "caution": "Some of these results are doubtful; see the notes after them.", "zero_of_the_shifts": "The blank only adds HfO₂ to HfO₂, which should shift nothing, yet its vacuum step lies 0.26 ± 0.05 V from that of the stack with no layer, for an unknown cause. So the zero of these shifts is unsure by about that much, and those from the blank were mostly more negative than the measured ones. This layer's mean shift is negative from the blank and positive from the stack with no layer, so the calculation doesn't show which way it moves a threshold.", "threshold_shift_of_all_cells_V": {"mean": -0.194, "standard_error": 0.071, "cells": 126, "mean_from_the_stack_with_no_layer": 0.079}, "r2SCAN": {"vacuum_step_hafnia_less_silica_eV": -1.611, "slab_gap_eV": 4.232, "highest_filled_state_shares": {"O": 0.95, "Si": 0.0, "Hf": 0.03, "Ge": 0.01, "Pr": 0.01}, "lowest_empty_state_shares": {"O": 0.4, "Si": 0.0, "Hf": 0.59, "Ge": 0.01, "Pr": 0.0}, "threshold_shift_V": 0.111, "largest_force_left_eV_per_angstrom": 0.095, "dopants": {"Ge": {"effective_coordination_number": 4.08, "oxygen_bond_angstrom": 1.76, "share_of_its_oxygens_on_Si": 0.24, "share_of_its_oxygens_on_Hf": 0.62}, "Pr": {"effective_coordination_number": 5.32, "oxygen_bond_angstrom": 2.39, "share_of_its_oxygens_on_Si": 0.25, "share_of_its_oxygens_on_Hf": 0.83}}, "Si_O_Si_bridges": 43, "oxygens_on_one_Si": 10, "O_O_bonds": 0}, "structure_from_the_learned_potentials": {"cell_angstrom": [10.5, 10.5, 29.0], "elements": "O Si O O O O Si O O O Si O O O Si O O Si O Si O Si O O O Si O Si Si O Si Si O O O O Si O O O O O Si O O O O O Si Si Si Si O O O O O O O O Si O O Si Si Si O O Si O Si O O Hf O Hf Hf Hf Hf O Hf O Hf Hf O O Hf O Hf O Hf O Hf O O Hf O O O Hf O Hf O O O O O O O O O O Hf O O O O O O O O O O O Hf Hf Hf O Hf O O Hf O O O O Hf O Hf O Hf O O O O Ge O O O O O Ge O Pr Pr Ge O O O Ge O O Ge O Ge O O", "tags": "01010000100110100100010101110100001000111101111011010101101111101001001111221122122112121211222211111221222112212122211112221221111212111222212111111111111111111111111", "positions_angstrom": [[2.121, 7.28, 5.17], [6.997, 9.342, 9.639], [10.264, 1.556, 7.905], [4.991, 2.969, 13.001], [2.691, 8.242, 7.659], [8.355, 8.876, 6.724], [4.831, 10.38, 6.054], [0.05, 10.174, 5.944], [7.93, 0.145, 12.457], [6.27, 8.581, 8.292], [0.687, 0.964, 6.681], [5.211, 7.705, 13.087], [1.262, 2.449, 9.967], [10.127, 7.461, 5.541], [1.156, 7.95, 12.034], [0.096, 8.623, 7.957], [5.405, 4.219, 6.32], [4.8, 5.491, 10.05], [1.073, 3.748, 7.51], [0.381, 2.865, 8.664], [3.674, 9.359, 5.475], [0.732, 2.008, 11.472], [3.021, 3.514, 5.647], [8.388, 8.58, 9.96], [0.8, 4.905, 5.186], [4.88, 3.597, 14.511], [3.281, 4.925, 10.149], [6.242, 3.563, 12.108], [0.868, 6.426, 5.754], [5.756, 4.567, 10.937], [1.425, 3.586, 5.934], [3.498, 0.993, 8.276], [4.831, 1.484, 5.579], [4.603, 10.494, 7.646], [7.473, 0.413, 9.804], [6.742, 6.724, 6.563], [9.913, 8.779, 6.494], [4.023, 2.496, 7.878], [3.262, 0.475, 9.792], [4.626, 7.008, 10.597], [6.877, 4.473, 13.308], [0.86, 3.098, 12.669], [6.857, 8.356, 6.806], [0.741, 4.924, 10.51], [1.242, 8.237, 13.614], [9.707, 1.502, 11.188], [9.534, 3.637, 9.199], [1.055, 6.288, 7.372], [2.027, 5.819, 10.587], [9.641, 4.78, 10.324], [1.317, 7.613, 8.262], [8.76, 7.345, 10.892], [0.813, 2.128, 5.531], [10.17, 7.436, 11.701], [2.126, 0.716, 7.424], [3.728, 9.389, 11.851], [7.176, 2.448, 11.442], [6.137, 9.443, 5.81], [6.029, 3.175, 15.579], [1.676, 7.112, 9.696], [4.847, 8.238, 11.593], [1.392, 9.206, 11.03], [3.699, 2.687, 15.247], [5.452, 5.758, 6.933], [8.099, 1.109, 11.206], [3.242, 7.932, 6.142], [4.287, 6.706, 6.326], [6.034, 9.097, 10.93], [4.372, 2.923, 6.335], [5.309, 5.519, 8.54], [2.6, 10.296, 11.115], [8.918, 6.134, 9.812], [4.037, 9.842, 20.216], [8.45, 5.567, 13.361], [2.42, 3.411, 21.809], [4.17, 4.825, 22.295], [5.99, 5.6, 19.223], [9.525, 2.006, 19.769], [4.17, 10.072, 22.308], [5.924, 5.937, 22.015], [5.942, 9.28, 19.488], [9.419, 3.407, 21.813], [0.67, 4.822, 22.295], [2.84, 7.843, 19.679], [7.449, 1.489, 16.732], [2.42, 0.685, 22.012], [9.419, 5.583, 19.57], [4.169, 8.698, 23.78], [9.479, 8.95, 19.626], [7.666, 3.45, 23.768], [5.318, 1.451, 16.598], [8.532, 6.451, 15.156], [9.421, 2.156, 23.397], [2.419, 8.659, 21.825], [4.166, 3.453, 23.766], [0.671, 10.071, 22.308], [0.794, 7.458, 16.052], [3.076, 1.213, 17.315], [7.684, 9.781, 20.285], [2.44, 3.801, 19.595], [6.208, 7.594, 15.538], [7.672, 4.823, 22.298], [0.669, 6.257, 23.826], [1.147, 2.132, 19.404], [4.17, 1.014, 23.825], [5.917, 3.413, 21.811], [5.917, 8.66, 21.825], [9.286, 0.41, 18.437], [9.775, 5.919, 17.609], [0.67, 1.013, 23.827], [0.673, 3.451, 23.766], [3.709, 2.119, 19.877], [2.42, 7.404, 23.404], [4.92, 7.461, 19.316], [7.675, 6.257, 23.829], [9.42, 0.68, 22.017], [5.922, 0.685, 22.015], [8.182, 7.264, 19.383], [9.121, 4.521, 11.805], [5.625, 0.677, 18.584], [5.927, 3.635, 18.457], [9.421, 5.935, 22.011], [9.418, 8.656, 21.824], [4.17, 6.258, 23.824], [5.787, 2.322, 19.876], [7.668, 10.07, 22.31], [5.92, 2.161, 23.396], [7.572, 4.922, 20.246], [2.443, 0.552, 19.303], [0.364, 7.354, 19.707], [7.652, 1.912, 20.27], [2.421, 2.161, 23.394], [2.246, 6.527, 18.312], [2.419, 5.937, 22.01], [2.545, 3.928, 17.618], [4.176, 4.874, 20.134], [8.108, 7.429, 16.827], [7.67, 1.012, 23.83], [9.422, 7.403, 23.404], [0.67, 8.698, 23.78], [5.922, 7.406, 23.406], [0.619, 10.185, 20.229], [7.665, 8.697, 23.782], [9.816, 8.468, 17.69], [6.929, 5.855, 17.488], [0.591, 3.773, 14.244], [8.453, 9.445, 15.729], [7.775, 7.074, 12.148], [7.084, 9.133, 17.785], [5.426, 0.114, 15.333], [9.239, 3.585, 18.676], [8.164, 10.454, 17.129], [0.941, 2.649, 15.581], [6.9, 9.456, 13.97], [8.095, 3.905, 16.598], [0.654, 7.159, 17.757], [3.371, 7.438, 15.229], [0.716, 4.746, 20.217], [9.408, 4.037, 14.534], [4.907, 6.887, 14.681], [2.198, 6.656, 11.973], [4.577, 5.178, 14.51], [1.764, 6.983, 14.746], [1.509, 5.271, 14.347], [2.428, 2.644, 16.488], [2.318, 9.197, 18.458], [1.887, 0.963, 11.959]]}, "structure_after_r2SCAN": {"cell_angstrom": [10.5, 10.5, 29.0], "elements": "O Si O O O O Si O O O Si O O O Si O O Si O Si O Si O O O Si O Si Si O Si Si O O O O Si O O O O O Si O O O O O Si Si Si Si O O O O O O O O Si O O Si Si Si O O Si O Si O O Hf O Hf Hf Hf Hf O Hf O Hf Hf O O Hf O Hf O Hf O Hf O O Hf O O O Hf O Hf O O O O O O O O O O Hf O O O O O O O O O O O Hf Hf Hf O Hf O O Hf O O O O Hf O Hf O Hf O O O O Ge O O O O O Ge O Pr Pr Ge O O O Ge O O Ge O Ge O O", "tags": "01010000100110100100010101110100001000111101111011010101101111101001001111221122122112121211222211111221222112212122211112221221111212111222212111111111111111111111111", "positions_angstrom": [[2.121, 7.28, 5.17], [6.958, 9.331, 9.649], [10.264, 1.556, 7.905], [4.851, 2.928, 12.968], [2.691, 8.242, 7.659], [8.355, 8.876, 6.724], [4.831, 10.38, 6.054], [0.05, 10.174, 5.944], [7.892, 0.107, 12.468], [6.27, 8.581, 8.292], [0.687, 0.964, 6.681], [5.127, 7.651, 13.08], [1.245, 2.437, 9.962], [10.127, 7.461, 5.541], [1.092, 7.937, 12.032], [0.096, 8.623, 7.957], [5.405, 4.219, 6.32], [4.734, 5.452, 10.023], [1.073, 3.748, 7.51], [0.381, 2.865, 8.664], [3.674, 9.359, 5.475], [0.681, 1.972, 11.44], [3.021, 3.514, 5.647], [8.359, 8.59, 9.956], [0.8, 4.905, 5.186], [4.76, 3.544, 14.485], [3.208, 4.911, 10.11], [6.121, 3.506, 12.088], [0.868, 6.426, 5.754], [5.661, 4.484, 10.89], [1.425, 3.586, 5.934], [3.498, 0.993, 8.276], [4.831, 1.484, 5.579], [4.603, 10.494, 7.646], [7.401, 0.404, 9.821], [6.742, 6.724, 6.563], [9.913, 8.779, 6.494], [4.023, 2.496, 7.878], [3.247, 0.472, 9.793], [4.577, 6.961, 10.591], [6.739, 4.456, 13.263], [0.785, 3.109, 12.583], [6.857, 8.356, 6.806], [0.674, 4.944, 10.492], [1.094, 8.198, 13.62], [9.655, 1.467, 11.157], [9.516, 3.627, 9.172], [1.055, 6.288, 7.372], [1.974, 5.819, 10.584], [9.579, 4.774, 10.294], [1.317, 7.613, 8.262], [8.712, 7.332, 10.862], [0.813, 2.128, 5.531], [10.13, 7.411, 11.637], [2.126, 0.716, 7.424], [3.69, 9.367, 11.839], [7.102, 2.403, 11.476], [6.137, 9.443, 5.81], [5.952, 3.09, 15.476], [1.671, 7.125, 9.697], [4.785, 8.195, 11.576], [1.351, 9.2, 11.042], [3.623, 2.628, 15.311], [5.452, 5.758, 6.933], [8.044, 1.078, 11.227], [3.242, 7.932, 6.142], [4.287, 6.706, 6.326], [5.995, 9.044, 10.936], [4.372, 2.923, 6.335], [5.309, 5.519, 8.54], [2.564, 10.284, 11.106], [8.844, 6.123, 9.777], [3.68, 9.664, 20.134], [8.32, 5.529, 13.324], [2.035, 3.236, 21.739], [3.786, 4.65, 22.225], [5.606, 5.391, 19.081], [9.145, 1.889, 19.738], [3.785, 9.898, 22.238], [5.54, 5.762, 21.944], [5.592, 9.123, 19.384], [9.034, 3.233, 21.743], [0.285, 4.648, 22.225], [2.514, 7.67, 19.64], [7.247, 1.437, 16.774], [2.035, 0.51, 21.942], [9.045, 5.431, 19.496], [3.784, 8.524, 23.71], [9.127, 8.802, 19.557], [7.282, 3.275, 23.697], [5.146, 1.404, 16.538], [8.265, 6.353, 15.135], [9.036, 1.982, 23.326], [2.035, 8.484, 21.755], [3.782, 3.278, 23.695], [0.287, 9.896, 22.238], [0.582, 7.284, 16.034], [2.781, 1.036, 17.235], [7.308, 9.603, 20.222], [2.055, 3.63, 19.53], [5.988, 7.558, 15.571], [7.288, 4.648, 22.228], [0.285, 6.082, 23.755], [0.78, 1.944, 19.325], [3.786, 0.839, 23.755], [5.533, 3.238, 21.741], [5.533, 8.486, 21.755], [8.986, 0.248, 18.432], [9.479, 5.745, 17.544], [0.286, 0.838, 23.756], [0.288, 3.277, 23.695], [3.328, 1.928, 19.829], [2.036, 7.229, 23.334], [4.596, 7.287, 19.193], [7.291, 6.082, 23.758], [9.035, 0.505, 21.947], [5.538, 0.511, 21.944], [7.829, 7.116, 19.234], [9.027, 4.508, 11.764], [5.29, 0.529, 18.518], [5.483, 3.435, 18.356], [9.037, 5.76, 21.94], [9.034, 8.482, 21.753], [3.786, 6.084, 23.754], [5.4, 2.153, 19.81], [7.284, 9.896, 22.24], [5.536, 1.986, 23.325], [7.169, 4.786, 20.164], [2.082, 0.38, 19.198], [-0.022, 7.17, 19.667], [7.275, 1.743, 20.212], [2.037, 1.987, 23.324], [1.904, 6.311, 18.332], [2.034, 5.763, 21.939], [2.189, 3.751, 17.56], [3.799, 4.697, 20.073], [7.776, 7.295, 16.815], [7.286, 0.837, 23.76], [9.037, 7.229, 23.334], [0.286, 8.524, 23.71], [5.538, 7.231, 23.336], [0.272, 9.989, 20.176], [7.281, 8.522, 23.711], [9.523, 8.307, 17.631], [6.654, 5.634, 17.4], [0.484, 3.732, 14.16], [8.244, 9.387, 15.681], [7.727, 7.078, 12.127], [6.806, 9.046, 17.72], [5.342, 0.092, 15.258], [8.868, 3.443, 18.62], [7.899, 10.355, 17.083], [0.821, 2.501, 15.388], [6.78, 9.375, 13.92], [7.962, 3.835, 16.472], [0.34, 6.997, 17.73], [3.206, 7.389, 15.197], [0.324, 4.552, 20.155], [9.308, 4.014, 14.474], [4.74, 6.83, 14.658], [2.148, 6.65, 11.978], [4.429, 5.117, 14.512], [1.6, 6.923, 14.736], [1.407, 5.218, 14.276], [2.222, 2.482, 16.41], [1.946, 8.989, 18.406], [1.844, 0.948, 11.953]]}, "notes_on_the_results": {"known_limit": "Where our DFT code holds a lanthanide's 4f shell in the core, it uses pslibrary's PAW files with an added f projector. That projector was set by agreement with VASP, so a repeat in VASP isn't wholly independent. "}, "run_times": ["melt and quench of 2 cells with the learned potential PET-MAD, 64 runs (167 atoms): 2,354 to 7,652 s each on 4 vCPUs (AMD EPYC, Intel Xeon).", "r²SCAN relaxation in our DFT code, 128 runs (167 atoms): 115 to 1,089 s each on 16 vCPUs (AMD EPYC, Intel Xeon).", "HSE06 single point in our DFT code, 4 runs (167 atoms): 449 to 905 s each on 16 vCPUs (AMD EPYC, Intel Xeon)."]}